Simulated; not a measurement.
{"series": "Responses to fields and strains: ZrO2 with 1 Sr on cation sites and 1 anion vacancy, in a cell of 32 formula units, as a (001) film", "what_changes": "the strain", "about": "These values are gathered from the members' own records, and the series may have further members that aren't given here. A pair of members is compared in the methods that have both. The methods disagree on it if two put it in opposite orders, each by more than any stated margin, and it's otherwise too close to tell if one is within that margin. Signs are counted likewise. A percentage is null where the mean size is within the margin. Agreement between methods doesn't show that they're right.", "quantities": [{"quantity": "the polar phase's static permittivity normal to the film", "methods_and_checks": ["DFT, for one domain at 0 K, from structures that the learned potential PET-MAD proposed. Each functional has its own relaxations. Against measurements, the static permittivity of stress-free cells in r²SCAN+rVV10 had errors of −31 to +145% (8 values) in HfO2 and its alloys and −11 to +27% (6 values) in ZrO2 and its alloys."], "members": [{"member": "-3%", "r²SCAN+rVV10": 27.2, "r²SCAN": 27.4, "PBEsol": 27.9, "LDA": 27.3}, {"member": "-2%", "r²SCAN+rVV10": 26.9, "r²SCAN": 27.4, "PBEsol": 27.7, "LDA": 26.7}, {"member": "-1%", "r²SCAN+rVV10": 27.1, "r²SCAN": 27.8, "PBEsol": 27.9, "LDA": 26.6}, {"member": "0%", "r²SCAN+rVV10": 27.6, "r²SCAN": 28.5, "PBEsol": 28.4, "LDA": 26.8}, {"member": "1%", "r²SCAN+rVV10": 28.5, "r²SCAN": 29.6, "PBEsol": 29.4, "LDA": 27.3}, {"member": "2%", "r²SCAN+rVV10": 29.8, "r²SCAN": 31.3, "PBEsol": 30.8, "LDA": 28.2}, {"member": "3%", "r²SCAN+rVV10": 31.9, "PBEsol": 33.3, "LDA": 29.8}], "agreement": {"margin": 0.3, "all methods": {"on_each_member's_sign": {"agree": 7, "disagree": 0}, "on_each_pair's_order": {"agree": 14, "disagree": 2, "too_close_to_tell": 5}}, "PBEsol against r²SCAN+rVV10": {"on_each_member's_sign": {"agree": 7, "disagree": 0}, "on_each_pair's_order": {"agree": 18, "disagree": 0, "too_close_to_tell": 3}, "mean_difference": 0.914, "mean_absolute_difference_as_percent_of_the_mean_size": 3.2, "mean_absolute_difference_in_changes_between_members_as_percent_of_their_mean_size": 12.0}, "LDA against r²SCAN+rVV10": {"on_each_member's_sign": {"agree": 7, "disagree": 0}, "on_each_pair's_order": {"agree": 14, "disagree": 1, "too_close_to_tell": 6}, "mean_difference": -0.9, "mean_absolute_difference_as_percent_of_the_mean_size": 3.3, "mean_absolute_difference_in_changes_between_members_as_percent_of_their_mean_size": 46.5}, "r²SCAN against r²SCAN+rVV10": {"on_each_member's_sign": {"agree": 6, "disagree": 0}, "on_each_pair's_order": {"agree": 12, "disagree": 0, "too_close_to_tell": 3}, "mean_difference": 0.817, "mean_absolute_difference_as_percent_of_the_mean_size": 2.9, "mean_absolute_difference_in_changes_between_members_as_percent_of_their_mean_size": 44.5}}}, {"quantity": "the polar phase's e33, in C/m²", "methods_and_checks": ["DFT, for one domain at 0 K, from structures that the learned potential PET-MAD proposed. Each functional has its own relaxations. Signs are for an axis along the polarisation, as counted from the fluorite structure. This quantity wasn't checked against measurements in HfO2 or ZrO2."], "members": [{"member": "-3%", "r²SCAN+rVV10": -0.75, "r²SCAN": -0.45, "PBEsol": -0.64, "LDA": -1.05}, {"member": "-2%", "r²SCAN+rVV10": -1.05, "r²SCAN": -0.78, "PBEsol": -0.94, "LDA": -1.3}, {"member": "-1%", "r²SCAN+rVV10": -1.33, "r²SCAN": -1.09, "PBEsol": -1.22, "LDA": -1.53}, {"member": "0%", "r²SCAN+rVV10": -1.6, "r²SCAN": -1.4, "PBEsol": -1.49, "LDA": -1.75}, {"member": "1%", "r²SCAN+rVV10": -1.88, "r²SCAN": -1.72, "PBEsol": -1.77, "LDA": -1.98}, {"member": "2%", "r²SCAN+rVV10": -2.18, "r²SCAN": -2.08, "PBEsol": -2.09, "LDA": -2.24}, {"member": "3%", "r²SCAN+rVV10": -2.52, "PBEsol": -2.48, "LDA": -2.53}], "agreement": {"margin": 0.015, "all methods": {"on_each_member's_sign": {"agree": 7, "disagree": 0}, "on_each_pair's_order": {"agree": 21, "disagree": 0}}, "PBEsol against r²SCAN+rVV10": {"on_each_member's_sign": {"agree": 7, "disagree": 0}, "on_each_pair's_order": {"agree": 21, "disagree": 0}, "mean_difference": 0.0971, "mean_absolute_difference_as_percent_of_the_mean_size": 6.0, "mean_absolute_difference_in_changes_between_members_as_percent_of_their_mean_size": 3.1}, "LDA against r²SCAN+rVV10": {"on_each_member's_sign": {"agree": 7, "disagree": 0}, "on_each_pair's_order": {"agree": 21, "disagree": 0}, "mean_difference": -0.153, "mean_absolute_difference_as_percent_of_the_mean_size": 9.5, "mean_absolute_difference_in_changes_between_members_as_percent_of_their_mean_size": 16.6}, "r²SCAN against r²SCAN+rVV10": {"on_each_member's_sign": {"agree": 6, "disagree": 0}, "on_each_pair's_order": {"agree": 15, "disagree": 0}, "mean_difference": 0.212, "mean_absolute_difference_as_percent_of_the_mean_size": 14.4, "mean_absolute_difference_in_changes_between_members_as_percent_of_their_mean_size": 13.8}}}, {"quantity": "the polar phase's d33 with its plane clamped, in pm/V", "methods_and_checks": ["DFT, for one domain at 0 K, from structures that the learned potential PET-MAD proposed. Each functional has its own relaxations. Signs are for an axis along the polarisation, as counted from the fluorite structure. This quantity wasn't checked against measurements in HfO2 or ZrO2."], "members": [{"member": "-3%", "r²SCAN+rVV10": -1.92, "r²SCAN": -1.14, "PBEsol": -1.67, "LDA": -2.65}, {"member": "-2%", "r²SCAN+rVV10": -2.74, "r²SCAN": -2.02, "PBEsol": -2.52, "LDA": -3.36}, {"member": "-1%", "r²SCAN+rVV10": -3.58, "r²SCAN": -2.9, "PBEsol": -3.36, "LDA": -4.08}, {"member": "0%", "r²SCAN+rVV10": -4.47, "r²SCAN": -3.85, "PBEsol": -4.27, "LDA": -4.88}, {"member": "1%", "r²SCAN+rVV10": -5.47, "r²SCAN": -4.95, "PBEsol": -5.31, "LDA": -5.79}, {"member": "2%", "r²SCAN+rVV10": -6.65, "r²SCAN": -6.42, "PBEsol": -6.6, "LDA": -6.87}, {"member": "3%", "note": "Its own record lists a doubt. The polar phase's softest strain has a modulus of 35 GPa in r²SCAN+rVV10, 30 GPa in PBEsol and 53 GPa in LDA, so the constants d that involve it are uncertain.", "r²SCAN+rVV10": -8.78, "PBEsol": -9.33, "LDA": -8.32}], "agreement": {"margin": 0.05, "all methods": {"on_each_member's_sign": {"agree": 7, "disagree": 0}, "on_each_pair's_order": {"agree": 21, "disagree": 0}}, "PBEsol against r²SCAN+rVV10": {"on_each_member's_sign": {"agree": 7, "disagree": 0}, "on_each_pair's_order": {"agree": 21, "disagree": 0}, "mean_difference": 0.0786, "mean_absolute_difference_as_percent_of_the_mean_size": 4.9, "mean_absolute_difference_in_changes_between_members_as_percent_of_their_mean_size": 9.2}, "LDA against r²SCAN+rVV10": {"on_each_member's_sign": {"agree": 7, "disagree": 0}, "on_each_pair's_order": {"agree": 21, "disagree": 0}, "mean_difference": -0.334, "mean_absolute_difference_as_percent_of_the_mean_size": 9.7, "mean_absolute_difference_in_changes_between_members_as_percent_of_their_mean_size": 15.0}, "r²SCAN against r²SCAN+rVV10": {"on_each_member's_sign": {"agree": 6, "disagree": 0}, "on_each_pair's_order": {"agree": 15, "disagree": 0}, "mean_difference": 0.592, "mean_absolute_difference_as_percent_of_the_mean_size": 14.3, "mean_absolute_difference_in_changes_between_members_as_percent_of_their_mean_size": 10.4}}}, {"quantity": "the tetragonal phase's static permittivity normal to the film, with its fourfold axis along the film's normal", "methods_and_checks": ["DFT, for one domain at 0 K, from structures that the learned potential PET-MAD proposed. Each functional has its own relaxations. Against measurements, the static permittivity of stress-free cells in r²SCAN+rVV10 had errors of −31 to +145% (8 values) in HfO2 and its alloys and −11 to +27% (6 values) in ZrO2 and its alloys."], "members": [{"member": "-3%", "r²SCAN+rVV10": 20.1, "r²SCAN": 20.1, "PBEsol": 21.3, "LDA": 21.5}, {"member": "-2%", "r²SCAN+rVV10": 21.5, "r²SCAN": 24.0, "PBEsol": 22.2, "LDA": 22.0}], "agreement": {"margin": 0.2, "all methods": {"on_each_member's_sign": {"agree": 2, "disagree": 0}, "on_each_pair's_order": {"agree": 1, "disagree": 0}}, "r²SCAN against r²SCAN+rVV10": {"on_each_member's_sign": {"agree": 2, "disagree": 0}, "on_each_pair's_order": {"agree": 1, "disagree": 0}, "mean_difference": 1.25, "mean_absolute_difference_as_percent_of_the_mean_size": 6.0, "mean_absolute_difference_in_changes_between_members_as_percent_of_their_mean_size": 178.6}, "PBEsol against r²SCAN+rVV10": {"on_each_member's_sign": {"agree": 2, "disagree": 0}, "on_each_pair's_order": {"agree": 1, "disagree": 0}, "mean_difference": 0.95, "mean_absolute_difference_as_percent_of_the_mean_size": 4.6, "mean_absolute_difference_in_changes_between_members_as_percent_of_their_mean_size": 35.7}, "LDA against r²SCAN+rVV10": {"on_each_member's_sign": {"agree": 2, "disagree": 0}, "on_each_pair's_order": {"agree": 1, "disagree": 0}, "mean_difference": 0.95, "mean_absolute_difference_as_percent_of_the_mean_size": 4.6, "mean_absolute_difference_in_changes_between_members_as_percent_of_their_mean_size": 64.3}}}, {"quantity": "the monoclinic phase's static permittivity normal to the film, with its long axis (when stress-free) along the film's normal and its twofold axis in the film's plane", "methods_and_checks": ["DFT, for one domain at 0 K, from structures that the learned potential PET-MAD proposed. Each functional has its own relaxations. Against measurements, the static permittivity of stress-free cells in r²SCAN+rVV10 had errors of −31 to +145% (8 values) in HfO2 and its alloys and −11 to +27% (6 values) in ZrO2 and its alloys."], "members": [{"member": "-3%", "r²SCAN+rVV10": 16.5, "r²SCAN": 16.5, "PBEsol": 16.8, "LDA": 16.0}, {"member": "-2%", "r²SCAN+rVV10": 16.4, "r²SCAN": 16.6, "PBEsol": 16.8, "LDA": 15.9}, {"member": "-1%", "r²SCAN+rVV10": 16.5, "r²SCAN": 16.8, "PBEsol": 17.0, "LDA": 16.0}, {"member": "0%", "r²SCAN+rVV10": 16.7, "r²SCAN": 17.1, "PBEsol": 17.3, "LDA": 16.2}, {"member": "1%", "r²SCAN+rVV10": 17.1, "r²SCAN": 17.7, "PBEsol": 17.8, "LDA": 16.6}], "agreement": {"margin": 0.2, "all methods": {"on_each_member's_sign": {"agree": 5, "disagree": 0}, "on_each_pair's_order": {"agree": 5, "disagree": 0, "too_close_to_tell": 5}}, "r²SCAN against r²SCAN+rVV10": {"on_each_member's_sign": {"agree": 5, "disagree": 0}, "on_each_pair's_order": {"agree": 5, "disagree": 0, "too_close_to_tell": 5}, "mean_difference": 0.3, "mean_absolute_difference_as_percent_of_the_mean_size": 1.8, "mean_absolute_difference_in_changes_between_members_as_percent_of_their_mean_size": 87.5}, "PBEsol against r²SCAN+rVV10": {"on_each_member's_sign": {"agree": 5, "disagree": 0}, "on_each_pair's_order": {"agree": 5, "disagree": 0, "too_close_to_tell": 5}, "mean_difference": 0.5, "mean_absolute_difference_as_percent_of_the_mean_size": 3.0, "mean_absolute_difference_in_changes_between_members_as_percent_of_their_mean_size": 62.5}, "LDA against r²SCAN+rVV10": {"on_each_member's_sign": {"agree": 5, "disagree": 0}, "on_each_pair's_order": {"agree": 5, "disagree": 0, "too_close_to_tell": 5}, "mean_difference": -0.5, "mean_absolute_difference_as_percent_of_the_mean_size": 3.0, "mean_absolute_difference_in_changes_between_members_as_percent_of_their_mean_size": 0.0}}}, {"quantity": "the tetragonal phase's static permittivity normal to the film, with its fourfold axis in the film's plane", "methods_and_checks": ["DFT, for one domain at 0 K, from structures that the learned potential PET-MAD proposed. Each functional has its own relaxations. Against measurements, the static permittivity of stress-free cells in r²SCAN+rVV10 had errors of −31 to +145% (8 values) in HfO2 and its alloys and −11 to +27% (6 values) in ZrO2 and its alloys."], "members": [{"member": "-1%", "r²SCAN+rVV10": 63.3, "r²SCAN": 78.5, "PBEsol": 68.4, "LDA": 51.0}, {"member": "0%", "note": "In r²SCAN and PBEsol the tetragonal cell has distorted with the cell's own period, and only 44% of the Hf and Zr that could have eight bonds keep them. That can halve its permittivity. The other methods are in a less distorted form.", "r²SCAN+rVV10": 87.6, "r²SCAN": 45.7, "PBEsol": 43.7, "LDA": 59.3}, {"member": "1%", "note": "In every method the tetragonal cell has distorted with the cell's own period, and only 52 to 63% of the Hf and Zr that could have eight bonds keep them. That can halve its permittivity. The tetragonal phase's ions don't respond linearly to fields of ±1 MV/cm in r²SCAN+rVV10, so its linear values may hold only for much smaller ones.", "r²SCAN+rVV10": 51.0, "PBEsol": 48.5, "LDA": 42.6}], "agreement": {"margin": 0.5, "all methods": {"on_each_member's_sign": {"agree": 3, "disagree": 0}, "on_each_pair's_order": {"agree": 1, "disagree": 2}}, "PBEsol against r²SCAN+rVV10": {"on_each_member's_sign": {"agree": 3, "disagree": 0}, "on_each_pair's_order": {"agree": 1, "disagree": 2}, "mean_difference": -13.8, "mean_absolute_difference_as_percent_of_the_mean_size": 25.5, "mean_absolute_difference_in_changes_between_members_as_percent_of_their_mean_size": 133.9}, "LDA against r²SCAN+rVV10": {"on_each_member's_sign": {"agree": 3, "disagree": 0}, "on_each_pair's_order": {"agree": 3, "disagree": 0}, "mean_difference": -16.3, "mean_absolute_difference_as_percent_of_the_mean_size": 24.3, "mean_absolute_difference_in_changes_between_members_as_percent_of_their_mean_size": 54.4}, "r²SCAN against r²SCAN+rVV10": {"on_each_member's_sign": {"agree": 2, "disagree": 0}, "on_each_pair's_order": {"agree": 0, "disagree": 1}, "mean_difference": -13.3, "mean_absolute_difference_as_percent_of_the_mean_size": 37.8, "mean_absolute_difference_in_changes_between_members_as_percent_of_their_mean_size": 235.0}}}, {"quantity": "the monoclinic phase's static permittivity normal to the film, with its long axis (when stress-free) in the film's plane and its twofold axis in the film's plane", "methods_and_checks": ["DFT, for one domain at 0 K, from structures that the learned potential PET-MAD proposed. Each functional has its own relaxations. Against measurements, the static permittivity of stress-free cells in r²SCAN+rVV10 had errors of −31 to +145% (8 values) in HfO2 and its alloys and −11 to +27% (6 values) in ZrO2 and its alloys."], "members": [{"member": "2%", "r²SCAN+rVV10": 22.1, "r²SCAN": 22.6, "PBEsol": 23.1, "LDA": 21.8}, {"member": "3%", "r²SCAN+rVV10": 22.1, "r²SCAN": 22.5, "PBEsol": 23.1, "LDA": 21.7}], "agreement": {"margin": 0.2, "all methods": {"on_each_member's_sign": {"agree": 2, "disagree": 0}, "on_each_pair's_order": {"agree": 0, "disagree": 0, "too_close_to_tell": 1}}, "r²SCAN against r²SCAN+rVV10": {"on_each_member's_sign": {"agree": 2, "disagree": 0}, "on_each_pair's_order": {"agree": 0, "disagree": 0, "too_close_to_tell": 1}, "mean_difference": 0.45, "mean_absolute_difference_as_percent_of_the_mean_size": 2.0, "mean_absolute_difference_in_changes_between_members_as_percent_of_their_mean_size": null}, "PBEsol against r²SCAN+rVV10": {"on_each_member's_sign": {"agree": 2, "disagree": 0}, "on_each_pair's_order": {"agree": 0, "disagree": 0, "too_close_to_tell": 1}, "mean_difference": 1.0, "mean_absolute_difference_as_percent_of_the_mean_size": 4.5, "mean_absolute_difference_in_changes_between_members_as_percent_of_their_mean_size": null}, "LDA against r²SCAN+rVV10": {"on_each_member's_sign": {"agree": 2, "disagree": 0}, "on_each_pair's_order": {"agree": 0, "disagree": 0, "too_close_to_tell": 1}, "mean_difference": -0.35, "mean_absolute_difference_as_percent_of_the_mean_size": 1.6, "mean_absolute_difference_in_changes_between_members_as_percent_of_their_mean_size": null}}}]}